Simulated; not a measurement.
{"material": "ZrO2 with Er on 6.25% of the cation sites and compensating vacancies on 1.56% of the O sites, as a (111) film at +2% biaxial strain", "wanted": "its permittivity, stiffness and piezoelectric constants", "series": ["ZrO2 with 2 X on cation sites and 1 anion vacancy, in a cell of 32 formula units, as a (111) film at +2% strain: the element X changes", "Fluorite oxides with 2 Er on cation sites and 1 anion vacancy, in a cell of 32 formula units, as a (111) film at +2% strain: the host changes", "ZrO2 with 2 Er on cation sites and 1 anion vacancy, in a cell of 32 formula units, as a (111) film: the strain changes"], "method": "Plane-wave PAW DFT in our DFT code, at 0 K, in a neutral periodic cell of 32 formula units, Zr30Er2O63, with a smooth cutoff centred at 570 eV (510 in HSE06). Structures were searched with the learned potential PET-MAD, and relaxed on the forces of r²SCAN+rVV10. The cations are in one fixed quasi-random arrangement. Vacancies and guest anions are on the lowest sites that a search of each stress-free phase found. The search for the tetragonal phase leans against forms in which Hf and Zr lose their eighth bond, so such a form can lie lower. The film is a bulk cell with no surfaces, whose plane is held at this strain from the same composition's stress-free polar phase (positive is tensile). It can stretch and shear out of that plane. The other phases are clamped to that plane, each in the lowest of the orientations that fit it best. One that wasn't found may last in an orientation that fits less well. The 4f shell of Er is held in the core. Values in r²SCAN, PBEsol and LDA are each relaxed again in that functional, on its own lattice. Gaps are between the last filled and the first empty level on four k-points that include Γ, after a search for lower electronic states, and HSE06's are on the r²SCAN+rVV10 structures. Optical permittivities and Born charges are by perturbation theory, on k-points that our DFT code refines. The ions' harmonic response, the stiffness and the Berry phases are by finite differences on the k-point (¼, ¼, ¼).", "definitions": "Permittivities are relative and at fixed strain, stiffnesses are at fixed field, and piezoelectric constants are the proper ones. All are those of one domain, with no part from moving walls, hopping defects or a change of phase. Axes 1, 2 and 3 are x, y and z, which lie along or near each cell's a, b and c. In the polar phase a is the long axis, and c points along the polarisation as counted from the fluorite structure. The tetragonal phase has a cell like the fluorite's, and its fourfold axis is that of its largest shift, which is usually a. d33f is along the normal of the film, with the plane across it clamped. A mean is a third of the trace. Stiffnesses are the slopes of the stress in the strained state, and C13 is that of σ3. The effective polar frequency is that at which one vibration with all the Born charges' strength would give the ions' part of the permittivity. The shifts are means along axis 3, for a field or a strain along it, and linearity is tested only there. Coordinations are Hoppe's effective ones.", "known_errors": ["Mean errors of r²SCAN+rVV10 against measurements at room temperature, with marks that were set beforehand: monoclinic and polar fluorites' static permittivity, 17% on 4 values (mark 25%); bulk yttria-stabilised zirconia's static permittivity, 21% on 4 values (mark 20%) and 44% on 1 change with doping, which misses; doped tetragonal and cubic films' static permittivity, 41% on 6 values (mark 25%), which misses; yttria-stabilised zirconia's optical permittivity, 9% on 1 value (mark 10%).", "For HfO2 and its alloys alone, the sizes were off by these amounts: static permittivity −31 to +145% (8 values).", "For ZrO2 and its alloys alone, the sizes were off by these amounts: static permittivity −11 to +27% (6 values); optical permittivity +9% (1 value).", "Laboratories differ by up to about half on these permittivities. Stiffnesses, piezoelectric constants, strained films and uncompensated vacancies weren't checked against measurements.", "Against denser k-meshes, in one or two doped cells, the semilocal permittivities, stiffnesses and e33 moved by 0.2% at most, and the shears' e by under 2%, but the one k-point splits tetragonal HfO2's two equal principal values by up to 6%.", "In 16 polar cells VASP, along our DFT code's patterns of shifts, differed on average by 2.9% in the ions' part of ε33, 3.7% in e33 and 0.6% in C33.", "In 3 doped hafnias, the standard deviation between two or three quasi-random arrangements was 0 to 2% in the monoclinic phase's mean static permittivity, 1 to 5% in the polar one's, 18 to 39% in the tetragonal one's and 7 to 43% in e33.", "In 5 doped zirconias, the standard deviation between two or three quasi-random arrangements was 0 to 1% in the monoclinic phase's mean static permittivity, 1 to 10% in the polar one's, 2 to 7% in the tetragonal one's and 3 to 32% in e33."], "doubts": ["Some of these results are doubtful; see the notes after them."], "phases": {"polar orthorhombic (Pca2₁)": {"mean_static_permittivity": {"r²SCAN+rVV10": 29.1, "r²SCAN": 30.4, "PBEsol": 30.7, "LDA": 28.4}, "static_permittivity_normal_to_the_film": {"r²SCAN+rVV10": 28.1, "r²SCAN": 29.3, "PBEsol": 29.7, "LDA": 27.9}, "static_permittivity_11_22_33": {"r²SCAN+rVV10": [22.3, 30.0, 35.0], "r²SCAN": [22.6, 31.6, 36.9], "PBEsol": [23.7, 32.1, 36.3], "LDA": [22.5, 29.5, 33.2]}, "mean_optical_permittivity": {"r²SCAN+rVV10": 4.96, "r²SCAN": 4.94, "PBEsol": 5.41, "LDA": 5.4}, "e33_C_per_m2": {"r²SCAN+rVV10": -1.39, "r²SCAN": -1.39, "PBEsol": -1.28, "LDA": -1.28}, "e31_C_per_m2": {"r²SCAN+rVV10": -2.08, "r²SCAN": -2.67, "PBEsol": -1.92, "LDA": -1.08}, "e32_C_per_m2": {"r²SCAN+rVV10": -2.06, "r²SCAN": -2.21, "PBEsol": -1.93, "LDA": -1.64}, "e15_C_per_m2": {"r²SCAN+rVV10": -0.28, "r²SCAN": -0.38, "PBEsol": -0.29, "LDA": -0.13}, "e24_C_per_m2": {"r²SCAN+rVV10": 0.78, "r²SCAN": 0.77, "PBEsol": 0.83, "LDA": 0.87}, "d33f_pm_per_V": {"r²SCAN+rVV10": 1.15, "r²SCAN": 1.24, "PBEsol": 1.75, "LDA": 2.05}, "C11_C22_C33_GPa": {"r²SCAN+rVV10": [289, 360, 362], "r²SCAN": [255, 354, 359], "PBEsol": [282, 349, 350], "LDA": [328, 373, 370]}, "C23_C13_C12_GPa": {"r²SCAN+rVV10": [112, 81, 105], "r²SCAN": [108, 67, 89], "PBEsol": [111, 83, 105], "LDA": [122, 104, 129]}, "C44_C55_C66_GPa": {"r²SCAN+rVV10": [74, 53, 89], "r²SCAN": [71, 42, 82], "PBEsol": [69, 48, 84], "LDA": [74, 60, 94]}, "gap_eV": {"r²SCAN+rVV10": 3.8, "r²SCAN": 3.87, "PBEsol": 3.42, "LDA": 3.4, "HSE06": 4.92}, "lattice_constants_A": {"r²SCAN+rVV10": [5.319, 5.117, 5.142], "r²SCAN": [5.335, 5.129, 5.155], "PBEsol": [5.302, 5.106, 5.13], "LDA": [5.253, 5.071, 5.091]}, "what_explains_them_in_r²SCAN+rVV10": {"angles_deg": [91.4, 91.5, 91.4], "volume_per_cation_site_A3": 34.96, "density_g_per_cm3": 6.055, "by_element": {"Er": {"coordination": 6.4, "bond_A": 2.268, "bader_charge_e": 2.21, "mean_born_charge_e": 3.94, "shift_against_O_pm_per_MV_per_cm": 1.64, "shift_against_O_pm_per_percent_of_strain": -1.58}, "Zr": {"coordination": 6.5, "bond_A": 2.151, "bader_charge_e": 2.69, "mean_born_charge_e": 5.34, "shift_against_O_pm_per_MV_per_cm": 1.29, "shift_against_O_pm_per_percent_of_strain": -1.03}, "O": {"coordination": 3.3, "bond_A": 2.156, "bader_charge_e": -1.35, "mean_born_charge_e": -2.67}}, "mean_stress_in_the_plane_GPa": 5.8, "anions'_mean_polar_shift_A": 0.24, "vacancies'_and_guest_anions'_sites": [{"what": "anion vacancy", "bonded_sites": ["Er", "Zr", "Zr"], "nearest_dopant_A": 2.1}], "effective_polar_frequency_per_cm": 270, "ions'_part_of_the_permittivity_33": {"linear": 30.0, "between fields of ±1 MV/cm": 30.1}, "with_the_ions_clamped": {"e33_C_per_m2": 0.58, "C33_GPa": 405}, "ions'_part_of_e33_C_per_m2": {"linear": -1.97, "between strains of ±0.5%": -1.97}}}, "tetragonal (P4₂/nmc)": {"orientation": "It has its fourfold axis at about 55° to the film's normal.", "mean_static_permittivity": {"r²SCAN+rVV10": 36.4, "r²SCAN": 40.5, "PBEsol": 37.5, "LDA": 34.2}, "static_permittivity_normal_to_the_film": {"r²SCAN+rVV10": 27.2, "r²SCAN": 28.3, "PBEsol": 28.5, "LDA": 26.3}, "static_permittivity's_principal_values": {"r²SCAN+rVV10": [20.3, 33.3, 55.5], "r²SCAN": [20.4, 34.3, 66.6], "PBEsol": [21.9, 34.4, 56.4], "LDA": [21.5, 32.7, 48.4]}, "mean_optical_permittivity": {"r²SCAN+rVV10": 4.97, "r²SCAN": 4.94, "PBEsol": 5.41, "LDA": 5.42}, "gap_eV": {"r²SCAN+rVV10": 4.49, "r²SCAN": 4.52, "PBEsol": 3.99, "LDA": 3.96, "HSE06": 5.6}, "lattice_constants_A": {"r²SCAN+rVV10": [5.242, 5.139, 5.125], "r²SCAN": [5.26, 5.152, 5.136], "PBEsol": [5.221, 5.131, 5.112], "LDA": [5.169, 5.092, 5.076]}, "share_of_Hf_and_Zr_with_eight_bonds_of_those_that_vacancies_allow": {"r²SCAN+rVV10": 0.57, "r²SCAN": 0.5, "PBEsol": 0.53, "LDA": 0.57}, "what_explains_them_in_r²SCAN+rVV10": {"angles_deg": [91.4, 92.6, 92.0], "volume_per_cation_site_A3": 34.45, "density_g_per_cm3": 6.145, "by_element": {"Er": {"coordination": 7.6, "bond_A": 2.32, "bader_charge_e": 2.23, "mean_born_charge_e": 3.97, "shift_against_O_pm_per_MV_per_cm": 1.68}, "Zr": {"coordination": 6.4, "bond_A": 2.147, "bader_charge_e": 2.69, "mean_born_charge_e": 5.35, "shift_against_O_pm_per_MV_per_cm": 1.75}, "O": {"coordination": 3.3, "bond_A": 2.157, "bader_charge_e": -1.35, "mean_born_charge_e": -2.67}}, "mean_stress_in_the_plane_GPa": 3.4, "anions'_mean_tetragonal_shift_along_a_b_c_A": [0.27, 0.01, 0.03], "vacancies'_and_guest_anions'_sites": [{"what": "anion vacancy", "bonded_sites": ["Zr", "Zr", "Zr", "Zr"], "nearest_dopant_A": 4.1}], "effective_polar_frequency_per_cm": 237, "ions'_part_of_the_permittivity_33": {"linear": 40.8, "between fields of ±1 MV/cm": 42.0}}}, "monoclinic (P2₁/c)": {"orientation": "It has its long axis (when stress-free) at about 55° to the film's normal, its twofold axis at about 55° to the film's normal and the normal within its obtuse angle.", "mean_static_permittivity": {"r²SCAN+rVV10": 20.7, "r²SCAN": 21.1, "PBEsol": 21.5, "LDA": 20.3}, "static_permittivity_normal_to_the_film": {"r²SCAN+rVV10": 21.3, "r²SCAN": 21.6, "PBEsol": 22.0, "LDA": 20.7}, "static_permittivity's_principal_values": {"r²SCAN+rVV10": [18.0, 21.8, 22.3], "r²SCAN": [18.0, 22.4, 22.8], "PBEsol": [18.3, 22.8, 23.4], "LDA": [17.6, 21.3, 22.0]}, "mean_optical_permittivity": {"r²SCAN+rVV10": 4.94, "r²SCAN": 4.91, "PBEsol": 5.37, "LDA": 5.37}, "gap_eV": {"r²SCAN+rVV10": 3.99, "r²SCAN": 4.11, "PBEsol": 3.59, "LDA": 3.5, "HSE06": 5.12}, "lattice_constants_A": {"r²SCAN+rVV10": [5.151, 5.345, 5.003], "r²SCAN": [5.172, 5.354, 5.015], "PBEsol": [5.139, 5.337, 4.987], "LDA": [5.09, 5.303, 4.949]}, "what_explains_them_in_r²SCAN+rVV10": {"angles_deg": [90.4, 95.1, 90.7], "volume_per_cation_site_A3": 34.29, "density_g_per_cm3": 6.172, "by_element": {"Er": {"coordination": 6.8, "bond_A": 2.26, "bader_charge_e": 2.2, "mean_born_charge_e": 3.9, "shift_against_O_pm_per_MV_per_cm": 0.47}, "Zr": {"coordination": 6.6, "bond_A": 2.136, "bader_charge_e": 2.67, "mean_born_charge_e": 5.28, "shift_against_O_pm_per_MV_per_cm": 0.62}, "O": {"coordination": 3.4, "bond_A": 2.138, "bader_charge_e": -1.34, "mean_born_charge_e": -2.64}}, "mean_stress_in_the_plane_GPa": -2.2, "vacancies'_and_guest_anions'_sites": [{"what": "anion vacancy", "bonded_sites": ["Zr", "Zr", "Zr"], "nearest_dopant_A": 3.5}], "effective_polar_frequency_per_cm": 337, "ions'_part_of_the_permittivity_33": {"linear": 16.8, "between fields of ±1 MV/cm": 16.8}}}}, "changes": {"from": "ZrO2 with Er on 6.25% of the cation sites and compensating vacancies on 1.56% of the O sites, as a (111) film at 0% biaxial strain", "the polar phase's static permittivity normal to the film": {"r²SCAN+rVV10": 3.2, "r²SCAN": 3.6, "PBEsol": 3.5, "LDA": 3.1, "methods_agree_on_the_sign": "yes"}, "the polar phase's e33, in C/m²": {"r²SCAN+rVV10": 0.04, "r²SCAN": -0.18, "PBEsol": 0.02, "LDA": 0.25, "methods_agree_on_the_sign": "no"}, "the polar phase's d33 with its plane clamped, in pm/V": {"r²SCAN+rVV10": 2.93, "r²SCAN": 3.08, "PBEsol": 3.3, "LDA": 3.21, "methods_agree_on_the_sign": "yes"}, "the tetragonal phase's static permittivity normal to the film, with its fourfold axis at about 55° to the film's normal": {"r²SCAN+rVV10": -12.4, "r²SCAN": -15.1, "PBEsol": -12.8, "LDA": -8.2, "methods_agree_on_the_sign": "yes"}}, "r²SCAN+rVV10_structure_of_the_polar_phase": {"cell_A": [[10.636, -0.12, -0.14], [-0.134, 10.233, -0.14], [-0.134, -0.12, 10.283]], "fractional_positions": {"Er": "0.9867 0.9930 0.9974; 0.7670 0.4868 0.7403", "Zr": "0.9856 0.9903 0.5025; 0.0159 0.7538 0.7474; 0.0171 0.7570 0.2476; 0.9841 0.4908 0.9999; 0.9863 0.4905 0.4975; 0.0143 0.2583 0.7508; 0.0142 0.2586 0.2474; 0.7646 0.9914 0.7459; 0.7680 0.9970 0.2556; 0.7401 0.7683 0.0170; 0.7377 0.7580 0.5003; 0.7657 0.4945 0.2509; 0.7369 0.2570 0.0018; 0.7363 0.2539 0.4974; 0.4851 0.9894 0.9969; 0.4841 0.9929 0.4967; 0.4923 0.7583 0.7364; 0.5115 0.7563 0.2473; 0.4871 0.4887 0.0046; 0.4900 0.4877 0.5055; 0.5142 0.2544 0.7486; 0.5144 0.2571 0.2470; 0.2598 0.9969 0.7516; 0.2654 0.9966 0.2485; 0.2363 0.7568 0.0013; 0.2343 0.7599 0.4992; 0.2689 0.4922 0.7541; 0.2678 0.4947 0.2543; 0.2339 0.2607 0.0054; 0.2348 0.2578 0.5016", "O": "0.8487 0.8526 0.8721; 0.8868 0.8569 0.6261; 0.8616 0.8603 0.3782; 0.8816 0.8566 0.1330; 0.9290 0.6008 0.8308; 0.8297 0.5972 0.5618; 0.9351 0.5934 0.3197; 0.8154 0.5941 0.0687; 0.8683 0.3491 0.8765; 0.8888 0.3562 0.6212; 0.8599 0.3601 0.3733; 0.8871 0.3650 0.1267; 0.9287 0.0919 0.8100; 0.8149 0.0873 0.5682; 0.9334 0.0968 0.3295; 0.8167 0.1018 0.0855; 0.6055 0.8562 0.8761; 0.6296 0.8864 0.6237; 0.6100 0.8897 0.3752; 0.6362 0.8992 0.1264; 0.5932 0.6384 0.6104; 0.6812 0.6576 0.3265; 0.5759 0.6560 0.0776; 0.6117 0.3914 0.8743; 0.6319 0.3777 0.6162; 0.6124 0.3938 0.3722; 0.6370 0.3913 0.1241; 0.6772 0.1467 0.8304; 0.5715 0.1495 0.5791; 0.6780 0.1566 0.3245; 0.5664 0.1579 0.0735; 0.3555 0.8610 0.8707; 0.3808 0.8669 0.6197; 0.3589 0.8608 0.3702; 0.3904 0.8611 0.1211; 0.4431 0.5966 0.8365; 0.3366 0.6097 0.5915; 0.4347 0.6002 0.3394; 0.3260 0.5990 0.0848; 0.3626 0.3597 0.8773; 0.3882 0.3627 0.6281; 0.3627 0.3627 0.3793; 0.3860 0.3609 0.1290; 0.4318 0.0911 0.8250; 0.3192 0.0994 0.5779; 0.4322 0.0973 0.3276; 0.3204 0.0941 0.0742; 0.1144 0.8843 0.8688; 0.1355 0.8939 0.6210; 0.1114 0.8920 0.3751; 0.1419 0.8878 0.1267; 0.1844 0.6515 0.8269; 0.0777 0.6547 0.5758; 0.1821 0.6555 0.3276; 0.0704 0.6585 0.0740; 0.1148 0.3936 0.8769; 0.1400 0.3950 0.6258; 0.1130 0.3916 0.3753; 0.1382 0.4010 0.1264; 0.1782 0.1563 0.8297; 0.0699 0.1586 0.5752; 0.1825 0.1577 0.3252; 0.0745 0.1689 0.0800"}}, "notes_on_the_results": {"doubts": ["In every method the tetragonal cell has distorted with the cell's own period, and only 50 to 57% of the Hf and Zr that could have eight bonds keep them. That can halve its permittivity."]}, "run_times": ["one phase's search with PET-MAD, and its r²SCAN+rVV10 relaxations in our DFT code, 6 runs (95 atoms): 466 to 1,562 s each on 8 vCPUs (AMD EPYC).", "one phase's r²SCAN+rVV10 relaxations in our DFT code as a clamped film, with starts and steps from PET-MAD, 3 runs (95 atoms): 127 to 417 s each on 8 vCPUs (AMD EPYC).", "r²SCAN+rVV10 relaxations and responses to fields and strains, for 3 phases, in our DFT code (95 atoms): 2,686 s on 16 vCPUs (AMD EPYC).", "the phases relaxed again in r²SCAN, in our DFT code, with steps from PET-MAD (95 atoms): 163 s on 8 vCPUs (AMD EPYC).", "r²SCAN relaxations and responses to fields and strains, for 3 phases, in our DFT code (95 atoms): 2,582 s on 16 vCPUs (AMD EPYC).", "the phases relaxed again in PBEsol, in our DFT code, with steps from PET-MAD (95 atoms): 197 s on 8 vCPUs (Intel Xeon).", "PBEsol relaxations and responses to fields and strains, for 3 phases, in our DFT code (95 atoms): 1,181 s on 16 vCPUs (AMD EPYC).", "the phases relaxed again in LDA, in our DFT code, with steps from PET-MAD (95 atoms): 350 s on 8 vCPUs (Intel Xeon).", "LDA relaxations and responses to fields and strains, for 3 phases, in our DFT code (95 atoms): 1,459 s on 16 vCPUs (Intel Xeon).", "HSE06 single points in our DFT code, with a search for lower electronic states (95 atoms): 26 s on one H100."]}